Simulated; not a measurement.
{"formula": "C12H8Br2MnN4", "space_group": "Pnnm", "property": "dielectric response", "method": {"name": "r²SCAN+rVV10 finite displacements for the vibrations and the Born charges, by forces and Berry phases, and HSE06 perturbation theory for the electronic permittivity, at 0 K, in its magnetic order and averaged over that order's domains", "program": "dft", "known_error": "In our tests of this method on magnetic insulators in which HSE06 gave a value, most of them with a U, the electronic permittivity was typically 5% from the measured one (12 crystals, whose mean errors reached 10%), and the static one typically 7% (15, many measured at room temperature, whose mean errors reached 21%), but no tested crystal was molecular or hydrogen-bonded or was made of layers or chains."}, "notes": ["Perturbation theory here doesn't take r²SCAN with spin, so the electronic permittivity is HSE06's, on the same structure.", "Harmonic stretches of bonds to H lie several per cent above the real ones.", "The indices and the reflectance, at normal incidence, hold well below the gap and above the vibrations, and the polarisability is by Clausius and Mossotti's relation. A single permittivity is a mean over directions, and the single index and the reflectance follow from the mean electronic permittivity. The principal indices are listed lowest first, and the birefringence is their spread.", "Tensors have x along a and y in the plane of a and b, and a Born tensor is that of the atom at its site's listed position, with a row for each direction of the field. An element's sites are numbered in the structure's order.", "The listed frequencies are harmonic, at Γ and transverse, with each degenerate set given once, and a negative one is imaginary. Stability away from Γ wasn't calculated.", "The remaining notes are on the crystal's structure and ground state.", "Without a U, the gap in r²SCAN+rVV10 of a compound with moments on an open d shell can be several times too narrow.", "r²SCAN+rVV10 can choose the wrong magnetic order, or give one to a crystal that really has none."], "caution": "Some of these results are doubtful; see the notes after them.", "structure": {"cell": {"a": 7.034, "b": 27.016, "c": 3.757}, "sites": [["Mn", "2a", 0, 0, 0], ["C", "4g", -0.0037, 0.2032, 0], ["C", "4g", 0.0423, 0.1147, 0], ["C", "4g", 0.1221, 0.162, 0], ["C", "4g", 0.3201, 0.1669, 0], ["C", "4g", 0.3371, 0.0783, 0], ["C", "4g", 0.4273, 0.1239, 0], ["N", "4g", 0.1151, 0.7653, 0], ["N", "4g", 0.1474, 0.0737, 0], ["H", "4g", 0.1103, 0.8904, 0], ["H", "4g", 0.3848, 0.2031, 0], ["H", "4g", 0.418, 0.0442, 0], ["H", "4g", 0.4191, 0.8746, 0], ["Br", "4g", 0.2604, 0.4669, 0]], "relaxed_in": "r²SCAN+rVV10", "starting_structure": "a measured one from the Crystallography Open Database"}, "values": {"static_permittivity": null, "electronic_permittivity": 2.82, "ionic_permittivity": null, "refractive_index": 1.68, "principal_refractive_indices": [1.537, 1.718, 1.777], "birefringence": 0.24, "reflectance_below_the_gap": 0.064, "electronic_polarisability_Å3_per_formula_unit": 32.2, "static_permittivity_tensor": null, "electronic_permittivity_tensor": [[2.95, 0, 0], [0, 3.16, 0], [0, 0, 2.36]], "born_charges_e": [{"site": "Mn", "mean": 2.27, "tensor": [[2.02, 0.11, 0], [0.11, 2.06, 0], [0, 0, 2.73]]}, {"site": "C1", "mean": 0.38, "tensor": [[0.25, -0.25, 0], [-0.42, 0.69, 0], [0, 0, 0.2]]}, {"site": "C2", "mean": 0.25, "tensor": [[0.22, 0.28, 0], [0.09, 0.48, 0], [0, 0, 0.05]]}, {"site": "C3", "mean": -0.15, "tensor": [[-0.27, -0.15, 0], [0.11, -0.27, 0], [0, 0, 0.09]]}, {"site": "C4", "mean": 0.2, "tensor": [[0.3, 0.07, 0], [-0.18, 0.3, 0], [0, 0, -0.01]]}, {"site": "C5", "mean": 0.3, "tensor": [[0.4, -0.24, 0], [0.25, 0.46, 0], [0, 0, 0.04]]}, {"site": "C6", "mean": -0.22, "tensor": [[0.18, 0.11, 0], [-0.14, -0.72, 0], [0, 0, -0.11]]}, {"site": "N1", "mean": -0.59, "tensor": [[-0.44, 0.16, 0], [0.23, -0.86, 0], [0, 0, -0.47]]}, {"site": "N2", "mean": -0.75, "tensor": [[-0.87, -0.1, 0], [-0.09, -0.9, 0], [0, 0, -0.47]]}, {"site": "H1", "mean": 0.14, "tensor": [[0.05, 0.05, 0], [0.05, 0.17, 0], [0, 0, 0.19]]}, {"site": "H2", "mean": 0.2, "tensor": [[0.11, 0.07, 0], [-0.03, 0.27, 0], [0, 0, 0.22]]}, {"site": "H3", "mean": 0.18, "tensor": [[0.24, 0.09, 0], [-0.01, 0.09, 0], [0, 0, 0.21]]}, {"site": "H4", "mean": 0.09, "tensor": [[-0.03, -0.06, 0], [0, 0.13, 0], [0, 0, 0.17]]}, {"site": "Br", "mean": -1.16, "tensor": [[-1.14, -0.17, 0], [-0.17, -0.86, 0], [0, 0, -1.47]]}], "infrared_active_frequencies_cm-1": [-22, 9, 35, 42, 54, 55, 103, 111, 117, 118, 127, 140, 169, 178, 178, 213, 216, 229, 229, 364, 412, 478, 485, 570, 570, 571, 663, 664, 701, 807, 808, 808, 918, 973, 1003, 1049, 1050, 1069, 1070, 1140, 1141, 1213, 1213, 1235, 1236, 1321, 1321, 1361, 1362, 1440, 1440, 1501, 1502, 1597, 1598, 1624, 1626, 2291, 2292, 3192, 3192, 3193, 3193, 3208, 3209, 3223, 3224], "permittivity_that_each_adds": null, "other_optical_frequencies_cm-1": [-35, -35, -17, -4, 23, 35, 51, 78, 79, 83, 84, 88, 92, 96, 107, 110, 116, 118, 119, 124, 139, 149, 150, 152, 153, 167, 198, 202, 362, 364, 365, 414, 415, 416, 479, 486, 570, 570, 570, 571, 571, 663, 663, 699, 700, 700, 806, 807, 808, 808, 808, 918, 918, 918, 970, 971, 973, 1001, 1002, 1002, 1050, 1052, 1070, 1070, 1139, 1140, 1209, 1210, 1236, 1236, 1321, 1321, 1359, 1360, 1439, 1439, 1502, 1503, 1597, 1598, 1625, 1626, 2292, 2293, 3193, 3193, 3194, 3194, 3209, 3209, 3223, 3224], "highest_polar_longitudinal_frequency_cm-1": 3224}, "ground_state": {"method": "r²SCAN+rVV10", "program": "dft", "energy_above_hull_meV_per_atom": 280, "magnetic_order": "antiferromagnetic"}, "notes_on_the_results": {"notes": ["The static permittivity is too unsure to count as a result. A polar vibration, at 22i cm⁻¹, is too near zero to tell whether the crystal would distort, since for such a vibration a real frequency under 46 cm⁻¹ can't be told from an imaginary one. From the electrons and the real vibrations alone, the static permittivity would be 3.74 along a, 4.46 along b and 4.57 along c, with a mean of 4.26.", "The lowest optical vibration's kinetic energy is 67% C, 18% N and 14% H, and the highest one's 91% H.", "By site, the lowest vibration's kinetic energy is 31% C6, 18% N1, 13% C4 and 12% C5.", "The structure's symmetry forbids piezoelectricity.", "For comparison, the crystal was relaxed again and calculated wholly in PBEsol, with a U of 3.9 eV on Mn, without dispersion forces. Its volume there is 12.6% larger. Its gap on the k-mesh is then 2.01 eV. That gives a mean electronic permittivity of 2.73 and no firm static one, with the lowest vibration at 21i cm⁻¹. That relaxation, and any run in PBEsol with phonons or Berry phases, count in this record's times, but not in its values.", "The remaining notes are on the crystal's structure and ground state.", "Its volume ends 5% smaller than in the measured structure from which it began. The calculation leaves out thermal and zero-point expansion."]}, "run_times": {"this_property": ["r²SCAN+rVV10 finite-difference Γ-point phonons with their ground state (108 atoms, 12 k-points, spin-polarised): 53 min on 16 vCPUs (AMD EPYC).", "r²SCAN+rVV10 single point with Berry-phase polarisation, 82 runs (108 atoms, 32 k-points, spin-polarised): 52 s to 2.9 min each on 16 vCPUs (AMD EPYC), summing to 2.8 h.", "HSE06 single point (108 atoms, 9 k-points, spin-polarised): 3.4 min on 16 vCPUs (AMD EPYC).", "HSE06 DFPT permittivity and Born charges with their ground state (108 atoms, 9 k-points, further k-points of its own for the field's response, spin-polarised): 23 min on 32 vCPUs (AMD EPYC).", "PBEsol+U single point (108 atoms, 12 k-points, spin-polarised): 25 s on 16 vCPUs (AMD EPYC).", "PBEsol+U relaxation, 3 runs (108 atoms, spin-polarised): from 33 s (9 k-points, 2 steps) to 3.7 min (12 k-points, 21 steps) on 16 vCPUs (AMD EPYC), summing to 5.2 min.", "PBEsol+U single point with band energies, 2 runs (108 atoms, 32 k-points, spin-polarised): 92 s (bands at 16 k-points) and 1.8 min (bands at 25 k-points) on 16 vCPUs (AMD EPYC).", "PBEsol+U DFPT Γ-point phonons, permittivity and Born charges with their ground state (108 atoms, 12 k-points, 72-point k-mesh for the field's response in a reduced basis, spin-polarised): 5.1 h on 32 vCPUs (AMD EPYC).", "Together these used 236 vCPU-hours."]}}